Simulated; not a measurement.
{"formula": "FeN", "space_group": "P6_3/mmc", "property": "relaxed structure and formation energy", "method": {"name": "r²SCAN", "program": "dft", "known_error": "On magnetic metals in our tests, it missed measured formation enthalpies by 0.08 eV per atom and volumes by 2% on average. Its competing phases and elements may have used one too. Put on one zero, their energies agreed within 0.13 meV per atom in nine of ten, but about one magnetic run in fifty ended in another state."}, "notes": ["A learned potential took the relaxation's first steps, and DFT finished it. No distortion of lower symmetry was looked for, except any that an order of spins or orbitals brings, so the crystal may be unstable against one.", "The hull is built from a list of measured and predicted phases of these elements, in the same method. Most of those were relaxed by a learned potential and then loosely by DFT, which in a few left the potential's cell as it was.", "In our tests the cohesive energies of 22 transition metals missed by 0.4 eV per atom on average, and a compound carries its elements' errors in proportion.", "The states at the Fermi level are averaged over about 0.1 eV.", "A real form can lie above another if it is made at high pressure or temperature. DFT can also misrank two forms, as r²SCAN puts rutile above anatase, and hcp Co above bcc.", "r²SCAN can give a metal moments that are too large, or that the real one lacks, and can choose the wrong order."], "values": {"formation_energy_eV_per_atom": 0.022, "energy_above_hull_meV_per_atom": 172, "cohesive_energy_eV_per_atom": 4.7, "band_gap_eV": 0.0, "states_at_fermi_level_per_eV_per_atom": 0.26, "unenhanced_sommerfeld_coefficient_mJ_per_K2_per_mol_of_atoms": 0.62, "density_g_per_cm3": 6.69, "volume_Å3_per_atom": 8.67, "magnetic_order": "antiferromagnetic", "kind_of_order_is_decided_in_this_method": true, "net_moment_μB_per_formula_unit": 0.0, "dimensions_of_bonding": 3, "is_polar": false, "nearest_neighbours_Å": {"Fe–N": 2.06}, "neighbours": {"Fe": "6 N at 2.06 Å and 8 Fe (2 at 2.52 and 6 at 2.82 Å) [FeN₆ octahedron, angles 86 to 94°]", "N": "6 Fe at 2.06 Å"}, "lowest_mixture_of_other_formulas": [{"formula": "Fe4N", "space_group": "Pm-3m", "share_of_atoms": 0.625, "formation_energy_eV_per_atom": -0.06, "structure_is_from": "the Materials Project"}, {"formula": "N2", "space_group": "Pa-3", "share_of_atoms": 0.375, "formation_energy_eV_per_atom": -0.016, "structure_is_from": "the Materials Project"}], "energy_above_that_mixture_meV_per_atom": 66}, "measured": ["The measured bulk modulus is 185 ± 14 GPa, by x-ray diffraction under pressure, on a multigrain sample (Bykov et al., Nature Communications, 2018).", "Measured: volume 7.29 Å³/atom (diffraction)."], "structure": {"cell": {"a": 2.819, "c": 5.039}, "sites": [["Fe", "2a", 0, 0, 0], ["N", "2c", "1/3", "2/3", 0.25]], "relaxed_in": "r²SCAN", "before_relaxation": {"source": "a calculated one from the Materials Project", "space_group": "P6_3/mmc", "cell": {"a": 2.738, "c": 5.004}, "sites": [["Fe", "2a", 0, 0, 0], ["N", "2c", "1/3", "2/3", 0.25]]}}, "notes_on_the_results": {"notes": ["The formation energy is relative to ferromagnetic bcc Fe and N₂ molecules.", "The crystal lies 172 meV per atom above another structure of this formula, a measured one (COD 1535284) in space group F-43m. That structure has a formation energy of −0.150 eV per atom and 10.9 Å³ per atom, and is listed with 2 atoms in its primitive cell. On its own mesh of k-points, that structure's gap is 0.1 eV in r²SCAN (a full calculation may find another magnetic order, and a gap that differs by about 1 eV).", "The relaxed crystal is itself among the listed phases, one from the Materials Project, and the Materials Project or the COD lists a sample in its space group.", "It has no gap, as the valence and conduction bands overlap, by at least 0.30 eV."]}, "run_times": {"relaxation_and_ground_state": ["r²SCAN single point, 21 runs: from 5 s (4 atoms, 1,568 k-points, light settings) to 16 s (8 atoms, 784 k-points, spin-polarised, light settings) on 4 vCPUs (AMD EPYC), summing to 3.5 min.", "r²SCAN single point, 3 runs (16 atoms, 512 k-points, spin-polarised, light settings): 9 to 10 s each on 16 vCPUs (AMD EPYC), summing to 29 s.", "r²SCAN relaxation, 5 runs (4 atoms, spin-polarised): from 11 s (1,568 k-points, 8 steps) to 32 s (1,568 k-points, 16 steps) on 4 vCPUs (AMD EPYC), summing to 84 s.", "r²SCAN relaxation, 7 runs (spin-polarised): from 11 s (4 atoms, 8,064 k-points, 6 steps) to 21 s (4 atoms, 6,877 k-points, 7 steps) on 16 vCPUs (AMD EPYC), summing to 2.0 min.", "r²SCAN single point with band energies, 5 runs (4 atoms, 6,877 k-points, spin-polarised): from 11 s to 16 s (both of those: bands at 1,186 k-points) on 16 vCPUs (AMD EPYC), summing to 65 s.", "Together these used 76 vCPU-minutes."]}}